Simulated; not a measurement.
{"formula": "Cr3Rh4Ga", "space_group": "I4/mmm", "property": "orbital make-up of the electronic states", "method": {"name": "r²SCAN, with Löwdin's projections of the states", "program": "our DFT code", "known_error": "In our tests on 61 crystals, our DFT code and VASP agreed within 0.05 eV on a centre and 1 point on a share nine times in ten, but another choice of orbitals often changes a share by 10 to 60% of itself, and typically moves a centre by 0.1 eV, or by 0.3 for an early metal's d and 0.7 for a metal's p."}, "notes": ["Our DFT code projects the states on free atoms' orbitals, made orthogonal by Löwdin's method, and our own script averages over energy, so counts and shares are approximate.", "A shell's centre is the mean energy of the middle 80% of its filled states, over all its element's atoms, and its marks are the means around their 10% and 90% points. Its count includes its share of the bonds, so a formally empty shell has one too.", "Energies are from the Fermi level, and states are counted down to −12 eV, or −17 for Cr 3d, Ga 4s and Ga 4p. A shell may have gaps between its marks, so its centre is a mean and needn't be a level. Weight in a distant band can pull a mark far out, and the centre too.", "Densities of states are of both spins, and are converged to about 5%, except beside narrow peaks and in dips. Those at the Fermi level are averaged over about 0.1 eV, so beside a steep edge they take in its tail.", "The rest of the states lies in shells that aren't named, such as most elements' outer s, or in no orbital, as between the atoms. Most metals' empty p shells aren't projected on, so their neighbours' counts and shares take in part of that weight.", "The remaining notes are on the crystal's structure and ground state.", "r²SCAN puts the magnetic metals Cr, Fe and Co too low in energy beside many of their compounds, so one that has been made can seem unstable, most of all where that element is among its competing phases.", "r²SCAN can give a metal moments that are too large, or that the real one lacks, and can choose the wrong order.", "r²SCAN's large moments on Cr made several metals' volumes over 5% too large in our tests."], "values": {"filled_shells": {"Cr 3d": {"electrons_per_atom": 4.9, "centre_eV": -1.95, "lower_mark_eV": -4.3, "upper_mark_eV": -0.4}, "Rh 4d": {"electrons_per_atom": 8.3, "centre_eV": -2.76, "lower_mark_eV": -4.6, "upper_mark_eV": -0.8}, "Ga 4s": {"electrons_per_atom": 1.2, "centre_eV": -7.14, "lower_mark_eV": -8.8, "upper_mark_eV": -1.2}, "Ga 4p": {"electrons_per_atom": 2.3, "centre_eV": -3.71, "lower_mark_eV": -5.8, "upper_mark_eV": -0.8}}, "states_at_the_fermi_level_per_eV_per_atom": 0.99, "mean_states_per_eV_per_atom_in_ranges_from_the_fermi_level": {"−1.5 to 0 eV": 1.29, "−0.3 to 0 eV": 1.0, "0 to 0.3 eV": 0.75, "0 to 1.5 eV": 0.51}, "shares_at_the_fermi_level_percent": {"Cr 3d": 44, "Rh 4d": 39, "Ga 4p": 4, "Ga 4s": 2, "the rest": 11}, "states_at_the_fermi_level_per_eV_per_atom_of_its_element": {"Cr 3d": 1.16, "Rh 4d": 0.77, "Ga 4s": 0.17, "Ga 4p": 0.28}}, "structure": {"cell": {"a": 3.93, "c": 14.105}, "sites": [["Cr", "2a", 0, 0, 0], ["Cr", "4e", 0, 0, 0.2521], ["Rh", "8g", 0, 0.5, 0.1235], ["Ga", "2b", 0, 0, 0.5]], "relaxed_in": "r²SCAN", "starting_structure": "a calculated one from the Alexandria database"}, "ground_state": {"method": "r²SCAN", "program": "our DFT code", "energy_above_hull_meV_per_atom": 29, "magnetic_order": "antiferromagnetic"}, "notes_on_the_results": {"notes": ["Within 1.5 eV of the Fermi level the density of states, per eV and atom and averaged over about 0.1 eV, is highest (1.80) at −0.65 eV. Within 1.5 eV of the Fermi level it is lowest (0.11) at +1.45 eV."]}, "run_times": {"this_property": ["Our DFT code, r²SCAN single point with density of states (16 atoms, 243 k-points, 1,445-point k-mesh for the density of states, spin-polarised): 37 s on 16 vCPUs (AMD EPYC)."]}}